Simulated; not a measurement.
{"property": "capture of carriers at a defect's level", "host": "monoclinic HfO₂", "formula": "HfO2", "space_group": "P2_1/c", "defect": "C on a site of O next to Nb on a site of Hf", "symbol": "C_O–Nb_Hf", "level": "(0/-1)", "lies_on": "site 1 of O's 2 kinds (4 Hf at a mean 2.20 Å in the crystal)", "series": ["Capture at the levels of C_O–Nb_Hf in monoclinic HfO₂", "Capture at the (0/-1) level of C_O in monoclinic HfO₂, alone and with a neighbouring defect", "Capture at the (0/-1) level of Nb_Hf in monoclinic HfO₂, alone and with a neighbouring defect"], "method": "Every value is calculated by DFT, and not measured, in our plane-wave PAW DFT code. Each is under its method's name: the screened hybrid HSE06; DD-r²SCAN, which is r²SCAN with a share of 1/ε∞ = 0.22 of unscreened exact exchange; the middle-range hybrid HISS; or plain r²SCAN, whose gap is too narrow. The cell has 144 sites, on r²SCAN's lattice, with one mean-value k-point and smooth cutoffs centred on 510 eV (HSE06 and HISS) and 540 eV (DD-r²SCAN and r²SCAN). Each charge's start came from a search of many sites, shapes and spins in r²SCAN and HSE06, on an earlier build. HSE06 relaxed those starts. To find two states that a downhill path joins, one charge's structure is then given the other charge and relaxed. Each method relaxed both states at those spins, and followed each along the line through the minima, with closed shells kept unpolarised. Lower electronic states were searched for at both minima's structures, and not at the other points. The points take a looser SCF tolerance than the default, which moved a test's energy by under 0.2 meV. Where the carrier leaves its orbital on the defect, the difference of the two curves is extended as a straight line. Levels have Kumagai and Oba's correction (Phys. Rev. B 89, 195205), and count from that method's own band edges. The ions beyond the cell are added, as a second vibration that a point charge displaces, to the relaxation energies, Huang–Rhys factors, light, barriers and cross-sections. Cross-sections follow Alkauskas, Yan and Van de Walle (Phys. Rev. B 90, 075202), on each method's anharmonic curves. All take HSE06's electron–phonon coupling with the bands within 26 meV of the edge, uncorrected for the cell's charge, and a point charge's Sommerfeld factor at HSE06's harmonic mean mass. That analysis is by our own code. There is no spin–orbit coupling, dispersion term, vibrational entropy or narrowing of the gap by vibrations.", "lab_check": {"result": "This kind missed most of the marks that were set before it was compared with measurements. Only its levels passed. The figures are HSE06's, mostly for Si, Ge and GaN, and no gate oxide or silicon nitride was checked.", "levels": "Passed in HSE06 and DD-r²SCAN, and missed in the other two. 55 of 57 were found, and missed by 0.13 eV on average (10% of the gap), and by up to 0.67. DD-r²SCAN's missed by 0.13, HISS's by 0.18 and r²SCAN's by 0.28. Differences within a host missed by 0.14 eV, which is 90% of their mean size, though those over 0.2 eV had the right sign in 93% of pairs. The only three in oxides (Ga₂O₃ and ZnO) were all about 0.4 eV too shallow (34 to 71% of their depth). HSE06's gaps of GaN and AlN are 8% too narrow, and the other hybrids' 5 to 16% too wide. Oxides' gaps may be further off.", "relaxation_energies": "Missed. 20 were too large by 0.17 eV on average (53% of the measured mean), as an offset and not a factor, and the other hybrids' were larger still. In GaN about 0.07 eV of that comes from how the measured ones are defined. Changes within a host were good to 28%, and those over 0.1 eV had the right sign in 96% of pairs. Ten phonon energies were 37% too low, largely as they leave out the ions beyond the cell.", "light": "Missed. All 16 energies were too low, by 0.45 eV on average (17%; DD-r²SCAN's missed by 12% and HISS's by 11%) and by up to 1.3 in ZnO, though changes over 0.2 eV within a host all had the right sign. Ten widths in GaN were within 11% on average, but their order was unreliable.", "cross_sections": "Missed badly. 30 of 44 got a value. The 16 that release under three times their relaxation energy were off by a median factor of 10, and by up to 10⁵. The other 14 were off by a median factor of about 6,000, and by up to 10¹⁰ or more, nearly all too low, as were all 7 at attractive centres.", "barriers": "Missed. The cross-sections' own had a value for only 11, which missed by 0.02 eV on average, or as much as their size. Of the 16 classical barriers on the curves, 8 were under 0.1 eV, and the rest were 0.12 to 2.3 eV. So a high barrier or a small cross-section here doesn't show that the real capture is slow."}, "known_error": "A random sample, of 69 levels of 25 defects, was repeated in HSE06 in a cell about twice as large, at one k-point. In gaps over 2 eV the levels moved by 0.3% of the gap on average, the relaxation energies by 1.5% of their mean and the barriers by 5% of theirs. In narrower gaps those were 1.3%, 7% and 27%, the last mostly in a few cases. Cross-sections typically moved under twofold, but at worst by over 10⁵ (in Ge). By the later, fuller set of those repeats, about one in nine distances between the minima, and one in seven Huang–Rhys factors, moved by 10% or more. Searching 26 crossings in all coordinates changed their barriers by about 20% of their mean, and lowered 5 by over 0.1 eV. In a small cell, VASP's HSE06 repeated 172 sums of the two relaxation energies to 0.3% of their mean in the wider gaps, and to 0.5% in the narrower. In one more it ended in another electronic state, and was 55% higher. A barrier that rests on an extended curve is rough. Searching 61 defects again, with three times the random moves, found a lower state at 7 of their 183 stable charges (4%).", "definitions": "Q is the mass-weighted distance along the straight line from the higher charge's minimum (x = 0) to the lower's (x = 1). A charge's relaxation energy is its energy at the other's structure above its own minimum. Its phonon energy is from the cell's curvature along Q about that minimum, and its Huang–Rhys factor counts the phonons in its relaxation. A barrier on the curves is the least classical energy at which the two states meet, with the carrier at its band's edge. Tunnelling or a crossing off the line can make a real activation energy far lower, and a repulsive centre's field adds to it. Marcus's is (released − λ)²/4λ, for the mean relaxation energy λ, where the two are within twofold. A capture is inverted if it releases more than the final charge's relaxation energy. Light's energies are vertical ones, between the level and that band's edge. They're given where they lie in the gap and both charges keep the carrier on the defect, and don't show that it glows. A width is at half height, for a Gaussian. It takes one vibration along the line for all those in the cell, and so is narrower than they would give wherever soft and stiff ones both take part. A cross-section is for direct capture by many phonons alone, into one final structure, and is the coefficient over √(3kT/m), with the density-of-states mass. It leaves out capture through excited or hydrogen-like states, other vibrations, Auger capture and light, so a real one can be far larger. The carrier is taken to be in its band, though many oxides trap holes by themselves. A host's atom between the sites, with an empty site beside it, has sometimes just swung aside by about 1 Å, with its bonds whole. A small v is a vacancy.", "notes_with_values_in_HSE06_unless_they_name_another_method": ["In this host HSE06 traps a hole with no defect, about 0.11 eV from its band's edge. So a defect binds one only by as much as its level is deeper than that.", "Some of these results are doubtful; see the notes after them."], "band_gap_eV": {"HSE06": 5.72, "DD-r²SCAN": 6.58, "HISS": 6.58, "r²SCAN": 4.59}, "level_above_valence_band_eV": {"HSE06": 2.49, "DD-r²SCAN": 3.0, "HISS": 3.13, "r²SCAN": 1.78}, "distance_between_the_minima_u½Å": {"HSE06": 2.35, "DD-r²SCAN": 2.39, "HISS": 2.41, "r²SCAN": 2.27}, "longest_move_of_an_atom_Å": {"HSE06": 0.15, "DD-r²SCAN": 0.16, "HISS": 0.16, "r²SCAN": 0.15}, "part_of_each_relaxation_energy_from_ions_beyond_the_cell_eV": 0.28, "states": [{"charge": 0, "net_spin_μB": 1, "structure_in_HSE06": "One C lies on a 4-fold site of O, with 1 Nb at 1.99 Å, 3 Hf at 2.26 to 2.37 Å and 7 O at 2.53 to 2.90 Å. One Nb lies on a 7-fold site of Hf, with 6 O at 1.95 to 2.30 Å and 1 C at 1.99 Å. Those two atoms are 1.99 Å apart.", "relaxation_energy_eV": {"HSE06": 1.05, "DD-r²SCAN": 1.1, "HISS": 1.16, "r²SCAN": 0.96}, "phonon_energy_meV": {"HSE06": 34, "DD-r²SCAN": 35, "HISS": 35, "r²SCAN": 33}, "Huang_Rhys_factor": {"HSE06": 26.0, "DD-r²SCAN": 27.0, "HISS": 28.0, "r²SCAN": 24.0}}, {"charge": -1, "net_spin_μB": 0, "structure_in_HSE06": "One C lies on a 4-fold site of O, with 1 Nb at 1.90 Å, 3 Hf at 2.20 to 2.25 Å and 5 O at 2.63 to 2.80 Å. One Nb lies on a 7-fold site of Hf, with 1 C at 1.90 Å and 6 O at 2.03 to 2.28 Å. Those two atoms are 1.90 Å apart.", "relaxation_energy_eV": {"HSE06": 1.06, "DD-r²SCAN": 1.1, "HISS": 1.15, "r²SCAN": 0.98}, "phonon_energy_meV": {"HSE06": 35, "DD-r²SCAN": 35, "HISS": 36, "r²SCAN": 34}, "Huang_Rhys_factor": {"HSE06": 26.0, "DD-r²SCAN": 27.0, "HISS": 28.0, "r²SCAN": 24.0}}], "electron_capture": {"reaction": "C_O–Nb_Hf(0) + e⁻ → C_O–Nb_Hf(-1)", "centre": "neutral", "energy_released_eV": {"HSE06": 3.23, "DD-r²SCAN": 3.58, "HISS": 3.44, "r²SCAN": 2.8}, "Marcus's_barrier_eV": {"HSE06": 1.12, "DD-r²SCAN": 1.4, "HISS": 1.13, "r²SCAN": 0.87}, "emitted_light_eV": {"HSE06": 2.17, "DD-r²SCAN": 2.48, "HISS": 2.29, "r²SCAN": 1.82}, "its_width_at_0_K_eV": {"HSE06": 0.52, "DD-r²SCAN": 0.53, "HISS": 0.54, "r²SCAN": 0.51}, "absorbed_light_that_frees_the_carrier_eV": {"HSE06": 4.28, "DD-r²SCAN": 4.68, "HISS": 4.6, "r²SCAN": 3.76}, "doubts_on_the_cross_section": "In HSE06 the capture releases over three times its relaxation energy, where one vibration gives far too little, and other routes usually take over.", "direct_multiphonon_cross_section_at_300_K_cm²": {"HSE06": "under 1e-24", "DD-r²SCAN": "under 1e-24", "HISS": "under 1e-24", "r²SCAN": 2.1e-23}, "in_HSE06": {"coupling_eV_per_u½Å": 0.01, "coupling_taken_at": "C_O–Nb_Hf(-1)", "Sommerfeld_factor_at_300_K": 1.0}}, "hole_capture": {"reaction": "C_O–Nb_Hf(-1) + h⁺ → C_O–Nb_Hf(0)", "centre": "attractive", "energy_released_eV": {"HSE06": 2.49, "DD-r²SCAN": 3.0, "HISS": 3.13, "r²SCAN": 1.78}, "barrier_rests_on_an_extended_curve_in": "HSE06, DD-r²SCAN and HISS", "Marcus's_barrier_eV": {"HSE06": 0.49, "DD-r²SCAN": 0.82, "HISS": 0.85, "r²SCAN": 0.17}, "emitted_light_eV": {"HSE06": 1.44, "DD-r²SCAN": 1.9, "HISS": 1.97, "r²SCAN": 0.82}, "its_width_at_0_K_eV": {"HSE06": 0.52, "DD-r²SCAN": 0.53, "HISS": 0.55, "r²SCAN": 0.5}, "absorbed_light_that_frees_the_carrier_eV": {"HSE06": 3.55, "DD-r²SCAN": 4.1, "HISS": 4.29, "r²SCAN": 2.77}, "doubts_on_the_cross_section": "An attractive centre often captures much faster through its hydrogen-like states.", "direct_multiphonon_cross_section_at_300_K_cm²": {"HSE06": 1.2e-20, "DD-r²SCAN": 1.2e-23, "HISS": 8.9e-24, "r²SCAN": 1.6e-17}, "its_range_among_the_hybrids_in_decades": 3.1, "in_HSE06": {"coupling_eV_per_u½Å": 0.0021, "coupling_taken_at": "C_O–Nb_Hf(0)", "Sommerfeld_factor_at_300_K": 15.0, "coefficient_at_300_K_cm³_per_s": 8.1e-14, "cross_section_cm²": {"150 K": 3.6e-21, "450 K": 5.8e-20}, "its_activation_energy_near_300_K_eV": 0.08}}, "agreement_between_methods": {"the_level_lies": {"in the gap's lower half": "HSE06, DD-r²SCAN, HISS and r²SCAN"}, "the_lower_barrier_on_the_curves_is": {"the hole's": "HSE06, DD-r²SCAN, HISS and r²SCAN"}, "the_electron's_capture_is": {"inverted": "HSE06, DD-r²SCAN, HISS and r²SCAN"}, "the_hole's_capture_is": {"inverted": "HSE06, DD-r²SCAN, HISS and r²SCAN"}, "range_of_λ_among_the_hybrids_as_percent_of_its_mean": 9}, "atoms_in_HSE06": {"orbital_that_takes_the_carrier": "By Löwdin's projections at x = 0.5 and one k-point, which can make like atoms differ, it has 50% on C1 (mostly p), 10% on Nb1 (mostly d), 8% on Hf3 (mostly d) and 5% on O5 (mostly p), and 1% on the half of the atoms that is furthest from the defect.", "bonds_and_near_distances_that_change_most_Å_from_0_to_-1": ["O4–Nb1 2.134 → 2.275", "Hf3–C1 2.371 → 2.246", "C1–Nb1 1.992 → 1.899", "Hf4–O5 2.238 → 2.151", "O1–Nb1 1.950 → 2.028", "Hf1–C1 2.264 → 2.198"], "columns": "atom | place at x = 0, in Å from the defect's middle | move to x = 1, in Å | moments at x = 0 and 1, in μB | Bader charges likewise", "nearest_atoms": ["C1 | -0.26 -0.71 -0.65 | -0.06 -0.01 -0.06 | 0.54 0.00 | -1.42 -1.72", "Nb1 | 0.26 0.71 0.65 | -0.06 -0.11 -0.09 | 0.02 0.00 | 2.69 2.58", "O1 | 1.39 2.14 -0.04 | 0.01 -0.04 -0.05 | 0.01 0.00 | -1.30 -1.33", "O2 | 1.94 -0.38 0.94 | 0.00 -0.02 -0.01 | 0.02 0.00 | -1.31 -1.32", "O3 | -1.29 1.75 1.59 | -0.03 -0.02 -0.01 | 0.00 0.00 | -1.37 -1.39", "O4 | 0.97 1.28 2.58 | 0.01 0.02 0.00 | 0.00 0.00 | -1.33 -1.34", "O5 | -0.88 1.72 -0.98 | -0.05 0.10 -0.02 | 0.07 0.00 | -1.36 -1.38", "Hf1 | -1.97 -1.90 0.24 | 0.04 0.01 -0.02 | 0.06 0.00 | 2.69 2.66", "O6 | -0.83 -0.88 1.90 | -0.01 0.01 0.01 | 0.03 0.00 | -1.38 -1.38", "Hf2 | 0.68 -2.35 -1.98 | -0.03 0.02 0.03 | 0.03 0.00 | 2.71 2.70", "Hf3 | -1.55 0.22 -2.40 | 0.05 0.01 0.04 | 0.11 0.00 | 2.71 2.68", "O8 | 0.02 -0.90 -3.39 | 0.02 0.00 -0.03 | 0.02 0.00 | -1.41 -1.41", "Hf4 | -1.98 3.25 0.21 | 0.01 -0.01 0.01 | 0.00 0.00 | 2.77 2.77"]}, "curves_in_HSE06": {"columns": "x | Q in u½Å | the cell's energy in eV above its own minimum, of C_O–Nb_Hf(0) | of C_O–Nb_Hf(-1). Brackets mark a point that the curve leaves out, as one charge's electrons are changing their state there or before it, and a dash one that wasn't obtained.", "points": ["-1.84 | -4.34 | 2.601 | 5.847", "-1.35 | -3.18 | 1.400 | 4.080", "-0.89 | -2.08 | 0.600 | 2.665", "-0.43 | -1.01 | 0.140 | 1.553", "0.00 | 0.00 | 0.000 | 0.775", "0.25 | 0.59 | 0.048 | 0.440", "0.50 | 1.18 | 0.192 | 0.198", "0.75 | 1.76 | 0.431 | 0.050", "1.00 | 2.35 | 0.766 | 0.000", "1.42 | 3.34 | 1.534 | 0.145", "1.85 | 4.35 | (2.537) | 0.608", "2.28 | 5.36 | – | 1.409", "2.72 | 6.40 | – | 2.610"]}, "host_crystal": {"primitive_cell_Å": ["5.1136 0.0000 -0.0068", "0.0000 5.1816 0.0000", "-0.8647 0.0000 5.2237"], "supercell_matrix": [[-1, 2, -1], [1, 2, 1], [2, -1, -1]], "nearest_image_Å": 12.4, "means_over_directions_in_r²SCAN": {"optical_permittivity": 4.55, "static_permittivity": 17.6, "mean_longitudinal_optical_phonon_meV": 83}, "masses_of_one_band_and_valley_in_HSE06": {"electron": {"density_of_states": 1.6, "harmonic_mean": 1.3}, "hole": {"density_of_states": 3.1, "harmonic_mean": 2.7}}}, "notes_on_the_results": {"notes_with_values_in_HSE06_unless_they_name_another_method": ["C_O–Nb_Hf(0) is never the lowest charge (a negative U), by at least 0.18 eV: +2 and -1 are equal at 2.67 eV from the valence band's edge, though their lowest states and its own aren't all on one kind of site."]}, "run_times": ["HSE06 relaxation and search for lower electronic states in our DFT code, 3 runs (144 atoms): 35 to 51 s each on one H100.", "HSE06 in our DFT code: both charges' relaxations, the points of both curves, and the searches for lower electronic states (144 atoms): 331 s on one H100.", "HSE06 relaxation of the perfect supercell, and band edges in the primitive cell, in our DFT code (144 atoms): 19 s on one H200.", "HSE06 electron–phonon couplings with the band edges in our DFT code (144 atoms): 175 s on one H100.", "DD-r²SCAN in our DFT code: both charges' relaxations, the points of both curves, and the searches for lower electronic states (144 atoms): 340 s on one H100.", "DD-r²SCAN relaxation of the perfect supercell, and band edges in the primitive cell, in our DFT code (144 atoms): 17 s on one H200.", "HISS in our DFT code: both charges' relaxations, the points of both curves, and the searches for lower electronic states (144 atoms): 355 s on one H100.", "HISS relaxation of the perfect supercell, and band edges in the primitive cell, in our DFT code (144 atoms): 49 s on one H200.", "r²SCAN in our DFT code: both charges' relaxations, the points of both curves, and the searches for lower electronic states (144 atoms): 1,421 s on 32 vCPUs (AMD EPYC 9755).", "r²SCAN relaxation of the perfect supercell, and band edges in the primitive cell, in our DFT code (144 atoms): 20 s on 32 vCPUs (AMD EPYC)."]}